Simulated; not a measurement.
{"formula": "Sb2Te3", "space_group": "R-3m", "property": "a calculation that gave no result", "of": "the electronic and static permittivities, Born charges and optical vibrations at Γ", "method": {"name": "the dielectric response, starting from the crystal as relaxed in HSEsol", "program": "our DFT code", "in_general": "Perturbation theory gives the electronic permittivity and Born charges, without dispersion corrections. Where it can't take the ground state's functional, the crystal is relaxed in another. Harmonic vibrations give the ions' part. Against measurements, r²SCAN's electronic permittivity was typically 5% off (HSE06's 2%), at worst 31% high or 66% low, and the top frequency 3%. Across 120 crystals, r²SCAN's static permittivity was typically 4% off below 20, and 21% above. Our DFT code gives the electrons' response and force constants. A repeat uses VASP. Our own scripts take slopes where VASP gives only forces or Berry phases, impose symmetry and sum rules, find the modes, and apply Gonze and Lee's formulas."}, "notes": ["Its times may leave out other runs that it had begun."], "structure": {"cell": {"a": 4.244, "c": 30.526}, "sites": [["Sb", "6c", 0, 0, 0.3975], ["Te", "3a", 0, 0, 0], ["Te", "6c", 0, 0, 0.2142]], "relaxed_in": "HSEsol", "starting_structure": "a measured one from the Crystallography Open Database"}, "notes_on_the_results": {"notes": ["It was stopped before it finished."]}, "run_times": {"this_calculation": ["Our DFT code, HSEsol DFPT Γ-point phonons with their ground state (5 atoms, 100 k-points): 38 min on 16 vCPUs (AMD EPYC).", "Our DFT code, r²SCAN DFPT Γ-point phonons with their ground state (5 atoms, 100 k-points): 4.2 min on 4 vCPUs (Intel Xeon).", "Our DFT code, r²SCAN DFPT Γ-point phonons with their ground state (5 atoms, 338 k-points): 10 min on 16 vCPUs (Intel Xeon).", "Our DFT code, HSEsol single point (5 atoms, 50 k-points): 15 s on 16 vCPUs (Intel Xeon).", "Our DFT code, HSEsol DFPT permittivity and Born charges with their ground state (5 atoms, 50 k-points): 4.2 min on 16 vCPUs (Intel Xeon).", "Our DFT code, HSEsol DFPT permittivity and Born charges with their ground state, unfinished (5 atoms, 256 k-points): 5.0 h on 16 vCPUs (AMD EPYC).", "Together these used 94 vCPU-hours."]}}